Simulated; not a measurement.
{"material": "amorphous SiO₂/largely crystalline HfO₂ with an oxide layer of 75% Ta and 25% Mo", "family": "dipole layers between amorphous silica and largely crystalline hafnia", "design": {"dopant": "Mo", "codopant": "Ta", "share": 75}, "added_cations_1e14_per_cm2": {"Mo": 1.81, "Ta": 5.44}, "method": "Learned potentials made this structure. NEP89 quenched the two films, and PET-MAD relaxed them, and then, with every mass set to 25 u, melted the middle of the stack at 5000 K, held it at 3200 K for 4.5 ps, cooled it to 1400 K in 9 ps and then to 100 K, and relaxed it. r²SCAN at 500 eV (PAW, Γ point, dipole correction) then relaxed it for up to 12 steps, towards 0.12 eV/Å. Atoms tagged 0 stayed where the potentials put them, and those tagged 2 moved as one body. The undoped stacks' and crystalline oxides' values were calculated beforehand in the DFT code, with the same PAW files. A threshold shift is the vacuum step of a blank, which is the same stack with a layer of HfO₂, less this stack's.", "check_against_measurements": "This method missed its check: for six elements, differences between mean shifts were 0.32 V off, where 0.25 was allowed and predicting no change gives 0.44. That supports a large change's direction, and not its size. The other quantities are unchecked. No measured shift was compared for Mo.", "limits": "There is no silicon channel, gate metal or fixed charge, and the layer was put at the interface by hand. The potentials have no explicit long-range electrostatics. PET-MAD's energies favour large dipoles more than r²SCAN's do, so it probably exaggerates differences between layers. The slab's free faces can set its gap. The melt's height is fixed by an assumed volume for each oxide, which the added thickness mostly repeats.", "note": "This is one small glass. Its step scatters from glass to glass by 0.6 to 1.2 V, depending on the layer, so only the mean of many is a prediction. A state's shares are as the DFT code divides it among the atoms, and another division would give other shares.", "zero_of_the_shifts": "The blank only adds HfO₂ to HfO₂, which should shift nothing, yet its vacuum step lies 0.26 ± 0.05 V from that of the stack with no layer, for an unknown cause. So the zero of these shifts is unsure by about that much, and those from the blank were mostly more negative than the measured ones.", "threshold_shift_of_all_cells_V": {"mean": -0.332, "standard_error": 0.071, "cells": 123, "mean_from_the_stack_with_no_layer": -0.061}, "r2SCAN": {"vacuum_step_hafnia_less_silica_eV": -1.242, "slab_gap_eV": 2.339, "highest_filled_state_shares": {"O": 0.95, "Si": 0.0, "Hf": 0.05, "Ta": 0.0, "Mo": 0.0}, "lowest_empty_state_shares": {"O": 0.38, "Si": 0.02, "Hf": 0.0, "Ta": 0.0, "Mo": 0.59}, "threshold_shift_V": 0.013, "largest_force_left_eV_per_angstrom": 0.12, "dopants": {"Mo": {"effective_coordination_number": 4.01, "oxygen_bond_angstrom": 1.794, "share_of_its_oxygens_on_Si": 0.44, "share_of_its_oxygens_on_Hf": 0.11}, "Ta": {"effective_coordination_number": 5.0, "oxygen_bond_angstrom": 1.931, "share_of_its_oxygens_on_Si": 0.31, "share_of_its_oxygens_on_Hf": 0.46}}, "Si_O_Si_bridges": 42, "oxygens_on_one_Si": 12, "O_O_bonds": 0}, "structure_from_the_learned_potentials": {"cell_angstrom": [10.5, 10.5, 30.0], "elements": "O Si O O Si Si O O O O O Si O Si O Si O O Si O O O O Si Si O Si O Si O Si O O O Si Si O O Si O O O Si O Si O Si Si Si O O O Si Si O O O Si O O O O O O O Si O O O O O O O O O Hf Hf O O O O O O O O Hf O O O O O O O Hf O O O O O O Hf Hf O O O O Hf O Hf Hf O O O Hf Hf O O O O Hf O O O Hf O Hf O O O Hf Hf Hf O Hf O Hf O Hf Hf Hf Hf O O Hf O O O O O Ta O O O O Ta Ta Ta Mo O O O O Mo O Ta O O O O O O Ta O", "tags": "10000011001001100010110110111100101010111001000100110000111000100000101021221112222212211222121221111221111112211112122111212222222222111122111111111111111111111111111111111", "positions_angstrom": [[8.425, 9.313, 9.686], [5.124, 1.172, 6.277], [5.323, 3.706, 8.615], [8.865, 1.651, 5.98], [7.66, 2.62, 6.499], [10.136, 1.412, 6.95], [7.79, 1.291, 12.393], [5.187, 1.175, 12.74], [8.237, 4.099, 6.247], [4.528, 6.225, 8.621], [0.018, 9.409, 11.731], [8.641, 9.618, 8.107], [7.549, 8.554, 5.256], [3.897, 1.974, 13.346], [3.263, 2.811, 12.092], [0.167, 6.698, 8.641], [8.772, 8.165, 7.405], [3.753, 8.69, 9.082], [2.606, 9.784, 9.468], [9.89, 0.076, 7.829], [1.147, 3.068, 10.27], [4.174, 2.7, 14.786], [0.75, 8.021, 7.845], [0.641, 8.053, 11.087], [9.121, 2.069, 11.961], [2.434, 0.303, 8.141], [7.341, 8.522, 10.63], [9.32, 4.45, 10.041], [2.36, 3.762, 11.125], [3.32, 4.406, 10.018], [5.025, 7.752, 8.666], [9.002, 6.321, 5.437], [6.137, 1.623, 10.307], [10.246, 2.674, 7.979], [9.005, 5.195, 14.494], [6.013, 2.256, 8.812], [9.024, 3.62, 12.348], [3.163, 4.462, 7.218], [10.16, 3.069, 9.59], [1.704, 4.817, 12.13], [6.602, 9.693, 11.502], [3.552, 1.296, 5.897], [1.809, 5.321, 6.916], [2.474, 0.172, 10.899], [9.44, 5.14, 6.465], [1.423, 5.681, 8.469], [2.34, 0.419, 6.531], [1.368, 5.945, 13.226], [8.935, 7.883, 5.797], [7.305, 10.165, 7.383], [1.592, 8.634, 9.96], [9.074, 8.652, 16.789], [4.047, 4.688, 8.61], [1.264, 8.144, 6.296], [5.156, 1.198, 7.915], [0.493, 4.634, 6.195], [6.194, 7.868, 9.727], [6.396, 0.807, 11.715], [7.881, 5.457, 13.324], [9.471, 5.82, 7.943], [0.996, 1.225, 6.126], [10.416, 8.448, 5.392], [1.33, 7.307, 12.331], [2.024, 6.709, 6.049], [6.22, 2.295, 5.787], [6.49, 9.203, 6.334], [7.465, 2.416, 8.103], [5.609, 8.139, 7.19], [10.282, 7.004, 10.182], [2.268, 9.375, 6.009], [9.345, 1.883, 10.355], [5.518, 10.246, 5.6], [4.468, 5.065, 24.694], [3.163, 5.043, 20.491], [6.953, 10.314, 22.927], [8.428, 3.314, 24.314], [9.561, 6.786, 20.559], [3.062, 8.404, 20.583], [10.02, 4.979, 17.683], [1.703, 3.311, 22.928], [4.47, 8.563, 24.691], [6.95, 3.315, 22.931], [9.675, 3.323, 22.726], [4.471, 1.564, 24.691], [2.676, 0.93, 13.72], [5.838, 5.065, 23.221], [4.428, 10.316, 22.734], [5.833, 3.358, 19.337], [2.405, 1.617, 16.643], [1.703, 6.811, 22.93], [2.028, 1.559, 24.741], [9.723, 1.566, 24.68], [0.363, 1.613, 21.077], [0.589, 5.062, 23.213], [8.13, 6.822, 18.758], [7.282, 8.565, 24.742], [2.027, 5.059, 24.743], [3.208, 2.846, 18.72], [8.075, 10.129, 18.964], [8.303, 1.748, 20.401], [1.703, 1.619, 19.388], [0.592, 8.56, 23.211], [4.424, 6.816, 22.736], [5.647, 5.122, 21.131], [0.347, 8.633, 21.03], [0.027, 0.941, 15.948], [6.698, 1.469, 19.02], [1.159, 9.621, 14.089], [6.753, 8.528, 19.353], [0.593, 1.56, 23.21], [7.283, 1.563, 24.741], [5.578, 8.591, 21.071], [0.127, 7.307, 18.905], [9.343, 10.284, 20.655], [4.223, 3.338, 20.594], [2.028, 8.562, 24.742], [8.3, 1.605, 17.461], [6.952, 6.814, 22.932], [1.705, 10.312, 22.925], [9.543, 10.431, 17.392], [8.344, 4.943, 20.54], [2.791, 7.316, 18.028], [9.721, 5.066, 24.687], [9.668, 3.338, 20.626], [9.723, 8.563, 24.682], [8.429, 6.812, 24.315], [4.423, 3.32, 22.736], [9.676, 6.815, 22.726], [7.281, 5.064, 24.744], [3.174, 3.31, 24.32], [8.429, 10.313, 24.312], [5.84, 1.564, 23.22], [9.679, 10.315, 22.726], [3.175, 10.31, 24.318], [5.56, 10.286, 19.161], [6.791, 5.158, 19.336], [3.002, 1.661, 20.946], [4.172, 6.693, 20.659], [3.175, 6.81, 24.32], [5.841, 8.565, 23.219], [4.192, 10.35, 20.643], [0.172, 10.428, 19.098], [0.262, 5.076, 21.08], [1.657, 8.66, 19.142], [5.546, 6.775, 19.141], [8.604, 6.212, 15.689], [5.41, 1.878, 17.294], [1.194, 9.417, 17.07], [8.289, 8.464, 20.798], [3.892, 2.742, 16.767], [10.498, 1.488, 12.662], [4.364, 7.158, 15.726], [0.832, 6.778, 16.349], [7.618, 4.1, 17.757], [9.187, 3.384, 17.163], [1.707, 0.032, 15.698], [9.624, 6.862, 17.172], [8.233, 5.219, 11.472], [5.56, 1.481, 21.025], [6.019, 9.154, 14.496], [2.747, 10.431, 19.116], [10.391, 5.635, 13.794], [5.119, 8.809, 15.876], [6.223, 8.736, 17.252], [2.72, 6.345, 16.375], [8.001, 7.165, 11.312], [3.657, 9.879, 15.928], [10.462, 2.746, 18.74], [2.406, 6.038, 14.44], [6.751, 4.691, 10.957], [9.154, 3.747, 15.28], [1.268, 0.157, 12.477], [3.386, 4.653, 16.784]]}, "structure_after_r2SCAN": {"cell_angstrom": [10.5, 10.5, 30.0], "elements": "O Si O O Si Si O O O O O Si O Si O Si O O Si O O O O Si Si O Si O Si O Si O O O Si Si O O Si O O O Si O Si O Si Si Si O O O Si Si O O O Si O O O O O O O Si O O O O O O O O O Hf Hf O O O O O O O O Hf O O O O O O O Hf O O O O O O Hf Hf O O O O Hf O Hf Hf O O O Hf Hf O O O O Hf O O O Hf O Hf O O O Hf Hf Hf O Hf O Hf O Hf Hf Hf Hf O O Hf O O O O O Ta O O O O Ta Ta Ta Mo O O O O Mo O Ta O O O O O O Ta O", "tags": "10000011001001100010110110111100101010111001000100110000111000100000101021221112222212211222121221111221111112211112122111212222222222111122111111111111111111111111111111111", "positions_angstrom": [[8.458, 9.309, 9.682], [5.124, 1.172, 6.277], [5.323, 3.706, 8.615], [8.865, 1.651, 5.98], [7.66, 2.62, 6.499], [10.136, 1.412, 6.95], [7.822, 1.297, 12.382], [5.225, 1.15, 12.694], [8.237, 4.099, 6.247], [4.528, 6.225, 8.621], [0.108, 9.316, 11.831], [8.641, 9.618, 8.107], [7.549, 8.554, 5.256], [4.0, 2.093, 13.188], [3.456, 2.875, 11.883], [0.167, 6.698, 8.641], [8.772, 8.165, 7.405], [3.753, 8.69, 9.082], [2.647, 9.82, 9.448], [9.89, 0.076, 7.829], [1.208, 2.972, 10.222], [4.329, 2.907, 14.55], [0.75, 8.021, 7.845], [0.757, 8.068, 11.028], [9.166, 2.058, 11.952], [2.434, 0.303, 8.141], [7.366, 8.51, 10.602], [9.421, 4.445, 10.013], [2.378, 3.749, 11.053], [3.266, 4.505, 9.976], [5.025, 7.752, 8.666], [9.002, 6.321, 5.437], [6.17, 1.624, 10.294], [10.246, 2.674, 7.979], [9.201, 5.478, 14.295], [6.013, 2.256, 8.812], [9.09, 3.616, 12.305], [3.163, 4.462, 7.218], [10.202, 3.036, 9.583], [1.657, 4.708, 12.1], [6.632, 9.69, 11.458], [3.552, 1.296, 5.897], [1.809, 5.321, 6.916], [2.603, 0.163, 10.898], [9.44, 5.14, 6.465], [1.423, 5.681, 8.469], [2.34, 0.419, 6.531], [1.518, 6.016, 13.027], [8.935, 7.883, 5.797], [7.305, 10.165, 7.383], [1.483, 8.814, 9.845], [9.371, 8.983, 16.464], [4.047, 4.688, 8.61], [1.264, 8.144, 6.296], [5.156, 1.198, 7.915], [0.493, 4.634, 6.195], [6.202, 7.874, 9.711], [6.447, 0.795, 11.687], [7.944, 5.476, 13.246], [9.471, 5.82, 7.943], [0.996, 1.225, 6.126], [10.416, 8.448, 5.392], [1.745, 7.298, 12.041], [2.024, 6.709, 6.049], [6.22, 2.295, 5.787], [6.49, 9.203, 6.334], [7.465, 2.416, 8.103], [5.609, 8.139, 7.19], [10.349, 7.006, 10.192], [2.268, 9.375, 6.009], [9.372, 1.865, 10.343], [5.518, 10.246, 5.6], [4.852, 5.403, 24.332], [3.509, 5.366, 20.204], [7.336, 10.652, 22.565], [8.811, 3.652, 23.952], [9.884, 7.086, 20.217], [3.437, 8.724, 20.276], [10.302, 5.331, 17.466], [2.086, 3.649, 22.566], [4.854, 8.901, 24.329], [7.333, 3.653, 22.569], [10.058, 3.66, 22.364], [4.854, 1.902, 24.329], [2.693, 1.19, 13.594], [6.221, 5.403, 22.859], [4.811, 10.654, 22.372], [6.167, 3.685, 19.016], [2.663, 1.868, 16.564], [2.086, 7.149, 22.568], [2.412, 1.897, 24.379], [10.106, 1.904, 24.318], [0.739, 1.944, 20.71], [0.972, 5.399, 22.851], [8.446, 7.155, 18.442], [7.666, 8.903, 24.38], [2.411, 5.396, 24.381], [3.534, 3.232, 18.43], [8.391, 10.465, 18.64], [8.679, 2.093, 20.037], [2.067, 1.919, 19.007], [0.976, 8.898, 22.849], [4.807, 7.154, 22.374], [6.013, 5.469, 20.775], [0.727, 8.992, 20.678], [0.391, 1.157, 15.616], [7.023, 1.794, 18.698], [1.561, 9.622, 13.992], [7.1, 8.846, 19.016], [0.976, 1.898, 22.848], [7.666, 1.901, 24.379], [5.957, 8.918, 20.718], [0.421, 7.664, 18.585], [9.704, 10.621, 20.306], [4.564, 3.671, 20.267], [2.412, 8.9, 24.38], [8.617, 1.928, 17.11], [7.335, 7.152, 22.57], [2.088, 10.649, 22.563], [9.824, 10.764, 17.06], [8.696, 5.248, 20.169], [3.08, 7.494, 17.793], [10.104, 5.404, 24.325], [10.046, 3.672, 20.277], [10.106, 8.9, 24.32], [8.812, 7.15, 23.953], [4.806, 3.657, 22.374], [10.059, 7.153, 22.364], [7.664, 5.402, 24.382], [3.557, 3.648, 23.958], [8.812, 10.65, 23.95], [6.223, 1.901, 22.858], [10.062, 10.652, 22.364], [3.558, 10.648, 23.956], [5.889, 10.602, 18.791], [7.124, 5.48, 18.981], [3.38, 1.968, 20.58], [4.526, 7.009, 20.305], [3.558, 7.148, 23.958], [6.224, 8.902, 22.857], [4.543, 10.663, 20.294], [0.496, 10.762, 18.723], [0.617, 5.418, 20.714], [1.996, 8.953, 18.866], [5.881, 7.094, 18.781], [8.816, 6.52, 15.456], [5.725, 2.216, 16.989], [1.63, 9.618, 16.824], [8.658, 8.798, 20.455], [4.174, 3.031, 16.52], [10.51, 1.418, 12.645], [4.458, 7.559, 15.306], [1.108, 7.08, 16.044], [7.917, 4.411, 17.407], [9.527, 3.717, 16.9], [2.078, 0.278, 15.495], [9.926, 7.202, 16.878], [8.313, 5.215, 11.412], [5.945, 1.794, 20.662], [6.397, 9.394, 14.197], [3.082, 10.712, 18.808], [10.438, 6.042, 13.412], [5.422, 9.109, 15.532], [6.497, 8.97, 16.911], [2.998, 6.6, 16.105], [8.041, 7.152, 11.244], [4.115, 10.349, 15.612], [10.819, 3.06, 18.382], [2.532, 6.006, 14.255], [6.84, 4.661, 10.899], [9.592, 4.065, 15.03], [1.354, 0.149, 12.426], [3.821, 4.962, 16.482]]}, "run_times": ["melt and quench of 2 cells with the learned potential PET-MAD, 64 runs (173 atoms): 2,261 to 5,002 s each on 4 vCPUs (AMD EPYC, Intel Xeon).", "r²SCAN relaxation, 128 runs (173 atoms): 143 to 1,154 s each on 16 vCPUs (AMD EPYC, Intel Xeon).", "HSE06 single point, 4 runs (173 atoms): 465 to 1,065 s each on 16 vCPUs (AMD EPYC, Intel Xeon)."]}